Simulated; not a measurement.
{"material": "ZrVP", "space_group": "Pnma (62)", "method": "Plane-wave PAW DFT in our DFT code, on a perfect, fully ordered crystal, which may really be disordered, or stable only at another pressure or temperature. The main method, r²SCAN, relaxed it at 0 K within its space group, and searched its primitive cell for a lower electronic or magnetic state. Its Fermi surface is in r²SCAN, PBEsol, LAK (the meta-GGA of Lebeda, Aschebrock and Kümmel), HSE06 and r²SCAN with spin–orbit coupling, all from that structure and any moments, with no further search. Spin–orbit coupling is left out unless it's named. The interpolated bands were cut into sheets at a row of energies, for a thermal mean at 295 K, and Chambers's formula was summed over the electrons' semiclassical orbits on them, without magnetic breakdown. Except in any section on phonons, the scattering isn't calculated. Every state is assumed to have either the same mean free path λ or the same relaxation time, whose size then cancels from the weak-field Hall coefficient. In r²SCAN with spin–orbit coupling the sheets are the program's coarser ones, since the run with the usual ones failed. The Hall tensors for assumed scattering in r²SCAN with spin–orbit coupling, at 295 K, and any bands' parts of them, come instead from further runs, in which our own code summed the weak-field limit of Chambers's formula over the sheets' triangles, with no orbits. Those sheets were cut at the usual accuracy.", "definitions": "The Hall tensor R is that of E = (R B) × J, and is negative for electrons. Its mean is a third of its trace. The Hall density is 1/|eR|, from that mean, and counts the carriers only for a single round pocket. ρλ is the resistivity times an equal path, and its mean is that of the mean conductivity. The Hall mobility is the size of the mean R over the mean resistivity, so in an anisotropic metal it mixes directions. It's left out where the anisotropy is extreme, or puts it above the mobility for every choice of axes. The ballistic conductance is per area of the named plane. x lies along a, y in the plane of a and b, and z at right angles to both.", "tests": "Our tests, as shares of a Hall tensor's largest component (or of 0.5e-10 m³/C, if that is more), for assumed scattering: in the main method, finer meshes and sheets moved about 4,000 metals' tensors at 0 K by a median 0.3%, about one in 100 by over 10%, and the worst by 56%. Our own sum over the triangles stands in for the orbits where the usual sheets failed, where ρλ differs over tenfold between directions, or where the tensors at 0 and 295 K lie very far apart. In PBEsol, VASP with BoltzTraP2 repeated 131 cells of up to 8 atoms within a median 2.5% for equal paths and 5% for equal times, though a tenth were over about 20% off, and the worst 73%. The finer settings moved the mean transverse magnetoresistance at 100 T nm by a median 0.3% of itself and up to 20%, where it's over 0.001%. HSE06's k-mesh is twice as coarse as the others', and neither it nor the phonons' meshes were tested.", "lab_check": "Our Hall coefficients missed their lab check, which was fixed beforehand for equal paths. In 15 nonmagnetic compounds at room temperature, two of them silicides and none an aluminide, the main method's differed from the measured ones by a median 59%, with one sign wrong, and 5 of 14 elements' signs were wrong too. For equal times the compounds' differed by 57%, with no sign wrong. With the phonons' own scattering they differed by 39%, with no sign wrong, in the 14 that gave a value. Most of the measurements are of films or were read off figures, and three doubtful ones were left out. Other studies of three of our worst misses, which we looked for only afterwards, differ from those used by up to tenfold and lie nearer to ours, so these figures may overstate our errors up to twofold.", "series": ["Crystals in Pnma with 4 P, 4 V and 4 X in the primitive cell: Hall coefficients", "Crystals in Pnma with 4 P, 4 Zr and 4 X in the primitive cell: Hall coefficients"], "doubts": ["Some of these results are doubtful; see the notes after them."], "with_the_phonons'_scattering": "Its phonons weren't calculated, so its stability is unchecked too.", "Hall_coefficient_at_295_K_for_assumed_scattering_1e-10_m3_C": {"r²SCAN": {"equal_mean_free_paths": {"field along a": 2.85, "field along b": 2.5, "field along c": -5.08, "mean": 0.089}, "equal_relaxation_times": {"field along a": 2.47, "field along b": -1.96, "field along c": -5.4, "mean": -1.63}}, "PBEsol": {"equal_mean_free_paths": {"field along a": 1.66, "field along b": 1.83, "field along c": -4.56, "mean": -0.358}, "equal_relaxation_times": {"field along a": 1.33, "field along b": -1.32, "field along c": -5.56, "mean": -1.85}}, "LAK": {"equal_mean_free_paths": {"field along a": 3.13, "field along b": 2.85, "field along c": -5.33, "mean": 0.218}, "equal_relaxation_times": {"field along a": 2.87, "field along b": -2.62, "field along c": -5.54, "mean": -1.76}}, "HSE06": {"equal_mean_free_paths": {"field along a": 3.95, "field along b": 3.25, "field along c": -4.75, "mean": 0.816}, "equal_relaxation_times": {"field along a": 3.96, "field along b": -5.76, "field along c": -5.3, "mean": -2.37}}, "r²SCAN with spin–orbit coupling": {"equal_mean_free_paths": {"field along a": 3.13, "field along b": 2.16, "field along c": -4.94, "mean": 0.116}, "equal_relaxation_times": {"field along a": 2.76, "field along b": -2.29, "field along c": -5.23, "mean": -1.59}}}, "its_mean_for_equal_paths": {"sign": "The methods disagree on its sign.", "range_across_methods_1e-10_m3_C": 1.17, "as_percent_of_their_mean_size": 370.0, "equal_times_give_the_opposite_sign_in": ["r²SCAN", "LAK", "HSE06", "r²SCAN with spin–orbit coupling"]}, "by_band_in_r²SCAN_for_equal_paths": {"about": "The bands near the Fermi level, upwards in energy, but for those with next to no part. Two that a screw axis sticks together on a face of the zone count as one.", "bands": [{"percent_of_the_conductivity": 52.4, "part_of_the_mean_Hall_coefficient_1e-10_m3_C": 10.1}, {"percent_of_the_conductivity": 47.6, "part_of_the_mean_Hall_coefficient_1e-10_m3_C": -10.0}, {"percent_of_the_conductivity": 0.0, "part_of_the_mean_Hall_coefficient_1e-10_m3_C": -0.006}]}, "magnetoresistance": {"about": "The rise of the resistivity in a field, in % and to no finer than 0.001, for equal paths. It depends only on the field times the path. A mean is over fields and currents along x, y and z. These values have no lab check.", "transverse_mean": {"r²SCAN": {"100 T nm": 3.5, "1000 T nm": 99.0}, "PBEsol": {"100 T nm": 3.2, "1000 T nm": 86.0}, "LAK": {"100 T nm": 3.6, "1000 T nm": 100.0}, "HSE06": {"100 T nm": 4.1, "1000 T nm": 120.0}, "r²SCAN with spin–orbit coupling": {"100 T nm": 4.1, "1000 T nm": 110.0}}, "longitudinal_mean": {"r²SCAN": {"100 T nm": 1.4, "1000 T nm": 29.0}, "PBEsol": {"100 T nm": 1.4, "1000 T nm": 27.0}, "LAK": {"100 T nm": 1.5, "1000 T nm": 30.0}, "HSE06": {"100 T nm": 1.7, "1000 T nm": 33.0}, "r²SCAN with spin–orbit coupling": {"100 T nm": 1.3, "1000 T nm": 24.0}}, "in_r²SCAN_at_100_T_nm": {"field along x": {"current along x": 1.2, "current along y": 4.4, "current along z": 2.1}, "field along y": {"current along x": 3.3, "current along y": 1.8, "current along z": 2.7}, "field along z": {"current along x": 3.6, "current along y": 4.7, "current along z": 1.3}}}, "Fermi_surface": {"r²SCAN": {"rho_lambda_1e-16_ohm_m2": {"along a": 19.8, "along b": 25.1, "along c": 21.7, "mean": 22.0}, "mean_speed_1e5_m_s": 3.39, "ballistic_conductance_1e15_S_m2": {"(001)": 0.344, "(100)": 0.367, "(010)": 0.323, "(110)": 0.329, "(101)": 0.358, "(011)": 0.32, "(111)": 0.326}}, "PBEsol": {"rho_lambda_1e-16_ohm_m2": {"along a": 17.4, "along b": 22.7, "along c": 19.4, "mean": 19.6}, "mean_speed_1e5_m_s": 3.11, "ballistic_conductance_1e15_S_m2": {"(001)": 0.386, "(100)": 0.414, "(010)": 0.36, "(110)": 0.368, "(101)": 0.405, "(011)": 0.355, "(111)": 0.364}}, "LAK": {"rho_lambda_1e-16_ohm_m2": {"along a": 21.4, "along b": 26.3, "along c": 22.6, "mean": 23.3}, "mean_speed_1e5_m_s": 3.51, "ballistic_conductance_1e15_S_m2": {"(001)": 0.328, "(100)": 0.343, "(010)": 0.306, "(110)": 0.31, "(101)": 0.337, "(011)": 0.305, "(111)": 0.309}}, "HSE06": {"rho_lambda_1e-16_ohm_m2": {"along a": 25.2, "along b": 30.0, "along c": 24.7, "mean": 26.4}, "mean_speed_1e5_m_s": 4.33, "ballistic_conductance_1e15_S_m2": {"(001)": 0.294, "(100)": 0.296, "(010)": 0.269, "(110)": 0.27, "(101)": 0.297, "(011)": 0.27, "(111)": 0.271}}, "r²SCAN with spin–orbit coupling": {"rho_lambda_1e-16_ohm_m2": {"along a": 20.0, "along b": 25.7, "along c": 22.2, "mean": 22.4}, "mean_speed_1e5_m_s": 3.31, "ballistic_conductance_1e15_S_m2": {"(001)": 0.335, "(100)": 0.362, "(010)": 0.315, "(110)": 0.322, "(101)": 0.353, "(011)": 0.313, "(111)": 0.32}}}, "at_0_K": {"Hall_coefficient_1e-10_m3_C": {"r²SCAN": {"equal_mean_free_paths": {"field along a": 2.67, "field along b": 2.8, "field along c": -6.64, "mean": -0.39}, "equal_relaxation_times": {"field along a": 3.05, "field along b": -1.44, "field along c": -5.63, "mean": -1.34}}}, "largest_change_of_a_component_with_finer_meshes_and_sheets_in_r²SCAN": {"equal_mean_free_paths": {"1e-10_m3_C": 0.003, "percent_of_the_largest_component": 0.0}, "equal_relaxation_times": {"1e-10_m3_C": 0.006, "percent_of_the_largest_component": 0.1}}}, "copper_calculated_likewise": {"Hall_coefficient_at_295_K_1e-10_m3_C": {"with_the_phonons'_scattering": {"r²SCAN": -0.399, "PBEsol": -0.389, "RPBE": -0.477}, "equal_mean_free_paths": {"r²SCAN": -0.357, "PBEsol": -0.358, "LAK": -0.35, "HSE06": -0.375}, "equal_relaxation_times": {"r²SCAN": -0.452, "PBEsol": -0.453, "LAK": -0.444, "HSE06": -0.472}}, "transverse_magnetoresistance_at_100_T_nm_percent": {"r²SCAN": 0.027, "PBEsol": 0.027, "LAK": 0.027, "HSE06": 0.028}}, "structure_in_r²SCAN": {"conventional_cell": {"lengths_A": [6.6103, 3.5113, 7.8993], "angles_deg": [90.0, 90.0, 90.0]}, "primitive_vectors_A": [[6.6103, 0.0, 0.0], [0.0, 3.5113, 0.0], [0.0, 0.0, 7.8993]], "fractional_sites": [["Zr", 0.0406, 0.25, 0.1691], ["Zr", 0.4594, 0.75, 0.6691], ["Zr", 0.9594, 0.75, 0.8309], ["Zr", 0.5406, 0.25, 0.3309], ["V", 0.1281, 0.25, 0.5569], ["V", 0.3719, 0.75, 0.0569], ["V", 0.8719, 0.75, 0.4431], ["V", 0.6281, 0.25, 0.9431], ["P", 0.2612, 0.25, 0.8633], ["P", 0.2388, 0.75, 0.3633], ["P", 0.7388, 0.75, 0.1367], ["P", 0.7612, 0.25, 0.6367]]}, "notes_on_the_results": {"doubts": ["The mean Hall coefficient's sign depends on the scattering: r²SCAN's for equal paths is the opposite of that for equal times, and so may be wrong.", "In r²SCAN its bands' parts of the mean Hall coefficient for equal paths nearly cancel, so unequal scattering could change even its sign."]}, "run_times": ["r²SCAN relaxation of the crystal, with a search for lower electronic states, in our DFT code (12 atoms): 279 s on 32 vCPUs (AMD EPYC).", "r²SCAN Fermi sheets at 295 K, with their orbits in a magnetic field, in our DFT code (12 atoms): 576 s on 16 vCPUs (AMD EPYC 9755).", "r²SCAN Fermi sheets at 0 K, with their orbits in a magnetic field, in our DFT code, 2 runs (12 atoms): 37 to 83 s each on 16 vCPUs (AMD EPYC 9755, AMD EPYC 9R45).", "PBEsol Fermi sheets at 295 K, with their orbits in a magnetic field, in our DFT code (12 atoms): 177 s on 16 vCPUs (AMD EPYC).", "LAK Fermi sheets at 295 K, with their orbits in a magnetic field, in our DFT code (12 atoms): 244 s on 16 vCPUs (Intel Xeon).", "HSE06 Fermi sheets at 295 K, with their orbits in a magnetic field, in our DFT code (12 atoms): 265 s on 16 vCPUs (Intel Xeon).", "r²SCAN with spin–orbit coupling Fermi sheets at 295 K, with their orbits in a magnetic field, in our DFT code, in which at least one calculation stopped for want of memory: 207 s on 16 vCPUs (AMD EPYC).", "r²SCAN with spin–orbit coupling Fermi sheets at 295 K, with their orbits in a magnetic field, in our DFT code (12 atoms): 163 s on 16 vCPUs (Intel Xeon).", "r²SCAN with spin–orbit coupling Fermi sheets at 295 K, for the sum over their triangles, in our DFT code, 2 runs (12 atoms): 204 to 927 s each on 16 vCPUs (Intel Xeon)."]}